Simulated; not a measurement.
{"formula": "RbCoF3", "space_group": "Pm-3m", "property": "a calculation that gave no result", "of": "the optical frequencies, with the atoms that move in each", "method": {"name": "lattice dynamics at Γ, starting from the crystal as relaxed in HSEsol", "program": "our DFT code", "in_general": "The harmonic frequencies at the zone centre of the primitive cell are calculated in the ground state's own method and magnetic order, for a metal or an insulator. They leave out the longitudinal shift, anharmonicity and the rest of the zone, so they can't show that a crystal is stable. Against 15 or more crystals' measurements, r²SCAN's and HSE06's highest frequency was typically 2 or 3% off, more if soft. Our DFT code gives the force constants, or VASP the forces on displaced atoms, from which our own scripts take them. The scripts impose the crystal's symmetry and the acoustic sum rule, and find the modes."}, "notes": ["Its times may leave out other runs that it had begun."], "structure": {"cell": {"a": 4.08}, "sites": [["Rb", "1a", 0, 0, 0], ["Co", "1b", 0.5, 0.5, 0.5], ["F", "3c", 0, 0.5, 0.5]], "relaxed_in": "HSEsol", "starting_structure": "a calculated one from the Materials Cloud three-dimensional crystals database, as copied in the data set Massive Atomic Diversity"}, "notes_on_the_results": {"notes": ["It stopped with an error."]}, "run_times": {"this_calculation": ["Our DFT code, HSEsol DFPT Γ-point phonons with their ground state, stopped by an error (10 atoms, 3×3×3 k-mesh, spin-polarised): 16 s on 16 vCPUs (AMD EPYC)."]}}